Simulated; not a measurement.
{"formula": "SrCd(OH)2Cl2", "space_group": "P3m1", "property": "relaxed structure and formation energy", "method": {"name": "r²SCAN+rVV10", "program": "dft", "known_error": "On layered crystals in our tests, it missed measured formation enthalpies by 0.08 eV per atom and volumes by 1.9% on average. Its competing phases and elements may have used any of our builds. Put on one zero, their energies agreed within 0.13 meV per atom in nine of ten, but about one magnetic run in fifty ended in another state."}, "notes": ["A learned potential took the relaxation's first steps, and DFT finished it. No distortion of lower symmetry was looked for, except any that an order of spins or orbitals brings, so the crystal may be unstable against one.", "The hull is built from a list of measured and predicted phases of these elements, in the same method. Most of those were relaxed by a learned potential and then loosely by DFT, which in a few left the potential's cell as it was.", "The formation energy leaves out zero-point energy, which matters with so much hydrogen.", "A label such as O1 counts that element's sites, in the structure's order.", "Our list of phases has no other structure of this formula, so none was compared.", "The gap in r²SCAN+rVV10 is typically 20 to 30% too narrow, by our tests."], "structure": {"cell": {"a": 3.91, "c": 9.817}, "sites": [["Sr", "1a", 0, 0, 0], ["Cd", "1b", "1/3", "2/3", 0.4963], ["O", "1c", "2/3", "1/3", 0.0818], ["O", "1c", "2/3", "1/3", 0.5569], ["H", "1c", "2/3", "1/3", 0.1803], ["H", "1c", "2/3", "1/3", 0.6556], ["Cl", "1a", 0, 0, 0.3276], ["Cl", "1b", "1/3", "2/3", 0.8037]], "relaxed_in": "r²SCAN+rVV10", "before_relaxation": {"source": "a calculated one from the Open Quantum Materials Database", "space_group": "P3m1", "cell": {"a": 3.882, "c": 10.156}, "sites": [["Sr", "1a", 0, 0, 0], ["Cd", "1b", "1/3", "2/3", 0.4988], ["O", "1c", "2/3", "1/3", 0.0853], ["O", "1c", "2/3", "1/3", 0.5646], ["H", "1c", "2/3", "1/3", 0.1818], ["H", "1c", "2/3", "1/3", 0.6613], ["Cl", "1a", 0, 0, 0.3336], ["Cl", "1b", "1/3", "2/3", 0.8105]]}}, "values": {"formation_energy_eV_per_atom": -1.83, "energy_above_hull_meV_per_atom": 34, "cohesive_energy_eV_per_atom": 3.86, "band_gap_eV": 3.77, "gap_is_direct": false, "least_direct_gap_eV": 3.93, "density_g_per_cm3": 3.9, "volume_Å3_per_atom": 16.25, "magnetic_order": "none", "dimensions_of_bonding": 3, "is_polar": true, "nearest_neighbours_Å": {"O–H": 0.97, "Cd–O": 2.33, "Sr–O": 2.4, "H–Cl": 2.68}, "neighbours": {"Sr": "3 O at 2.40 Å and 4 Cl (3 at 2.97 and 1 at 3.22 Å)", "Cd": "3 O at 2.33 Å and 4 Cl (3 at 2.80 and 1 at 3.02 Å)", "O1": "1 H at 0.97 Å and 3 Sr at 2.40 Å", "O2": "1 H at 0.97 Å and 3 Cd at 2.33 Å", "H1 and H2": "1 O at 0.97 Å, facing 3 Cl at 2.68 Å (O–H···Cl 123°)", "Cl1": "3 H at 2.68 Å (bonded to other atoms), 3 Cd at 2.80 Å and 1 Sr at 3.22 Å", "Cl2": "3 H at 2.68 Å (bonded to other atoms), 3 Sr at 2.97 Å and 1 Cd at 3.02 Å"}, "shortest_distances_of_other_pairs_Å": {"Sr–Sr": 3.91, "Cd–Cd": 3.91}, "lowest_mixture_of_other_formulas": [{"formula": "Cd(OH)Cl", "space_group": "P6_3mc", "share_of_atoms": 0.5, "formation_energy_eV_per_atom": -1.329, "structure_is_from": "the Materials Project"}, {"formula": "Sr(OH)Cl", "space_group": "P6_3mc", "share_of_atoms": 0.5, "formation_energy_eV_per_atom": -2.399, "structure_is_from": "the Materials Project"}], "energy_above_that_mixture_meV_per_atom": 34}, "notes_on_the_results": {"notes": ["Through its 3 O and 4 Cl, Sr shares edges with 6 Sr, and corners with 6 Cd. Through its 3 O and 4 Cl, Cd shares edges with 6 Cd, and corners with 6 Sr.", "The formation energy is relative to fcc Sr (ferromagnetic in r²SCAN+rVV10, unlike the real metal; the moments lower that metal by about 8 meV per Sr atom), hcp Cd, O₂ molecules, H₂ molecules and Cl₂ molecules.", "No moments survive from a start with parallel spins.", "The band gap is indirect, from L to Γ. The least direct gap lies at Γ."]}, "run_times": {"relaxation_and_ground_state": ["The learned potential PET-MAD, first guess at the structure, which DFT may not use (8 atoms): 12 s on 4 vCPUs (Intel Xeon).", "r²SCAN+rVV10 single point (8 atoms, 72 k-points, spin-polarised): 11 s on 4 vCPUs (Intel Xeon).", "r²SCAN+rVV10 relaxation (8 atoms, 72 k-points, 8 steps): 15 s on 4 vCPUs (Intel Xeon).", "r²SCAN+rVV10 relaxation (8 atoms, 400 k-points, 2 steps): 12 s on 16 vCPUs (Intel Xeon).", "r²SCAN+rVV10 single point with band energies, 2 runs (8 atoms, 72 k-points): 15 s (bands at 45 k-points) and 18 s (bands at 77 k-points) on 4 vCPUs (Intel Xeon).", "Together these used 7.9 vCPU-minutes."]}}